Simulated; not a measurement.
{"formula": "C18H14Cl2N2Pt", "space_group": "C2/c", "property": "electric field gradients and quadrupole couplings", "method": {"name": "r²SCAN+rVV10", "program": "dft", "known_error": "In our tests on 74 crystals, 83 quadrupole couplings of various elements lay typically 10% from the measured ones, and within 25% four times in five, though small ones can be far off."}, "notes": ["The gradients are for atoms at rest. Vzz is the tensor's principal value of largest size. A coupling is the size of eQVzz/h, for the isotope's tabulated quadrupole moment Q (Stone, IAEA, INDC(NDS)-0833, 2021). A site's number counts its element's sites in the structure's order.", "Spin–orbit coupling is left out, which can move the gradients at and beside Pt. In our tests it moved some heavy elements' by next to nothing, and Bi's in Bi₂Se₃ by over half.", "Our tests had no ²H, and no ¹⁴N in a molecule. Where water or a CH₃, NH₃ or NH₄ group turns, a measured coupling is an average, and can be far smaller.", "The remaining notes are on the crystal's structure and ground state.", "In a crystal of molecules, the gap in r²SCAN+rVV10 was typically 35 to 45% narrower than by G₀W₀ in our tests.", "With spin–orbit coupling a gap in r²SCAN+rVV10 is usually too narrow, so it needn't be nearer the real one than the gap without."], "caution": "Some of these results are doubtful; see the notes after them.", "values": {"sites": {"N": {"Vzz_1e21_V_per_m2": -3.24, "asymmetry": 0.36, "isotope": "14N", "quadrupole_coupling_size_MHz": 1.6, "highest_NQR_line_MHz": 1.34}, "H1": {"Vzz_1e21_V_per_m2": 2.82, "asymmetry": 0.07, "isotope": "2H", "quadrupole_coupling_size_MHz": 0.195, "highest_NQR_line_MHz": 0.149}, "H2": {"Vzz_1e21_V_per_m2": 2.85, "asymmetry": 0.04, "isotope": "2H", "quadrupole_coupling_size_MHz": 0.197, "highest_NQR_line_MHz": 0.15}, "H3": {"Vzz_1e21_V_per_m2": 2.78, "asymmetry": 0.08, "isotope": "2H", "quadrupole_coupling_size_MHz": 0.192, "highest_NQR_line_MHz": 0.148}, "H4": {"Vzz_1e21_V_per_m2": 2.79, "asymmetry": 0.06, "isotope": "2H", "quadrupole_coupling_size_MHz": 0.193, "highest_NQR_line_MHz": 0.147}, "H5": {"Vzz_1e21_V_per_m2": 2.83, "asymmetry": 0.06, "isotope": "2H", "quadrupole_coupling_size_MHz": 0.196, "highest_NQR_line_MHz": 0.15}, "H6": {"Vzz_1e21_V_per_m2": 2.83, "asymmetry": 0.04, "isotope": "2H", "quadrupole_coupling_size_MHz": 0.196, "highest_NQR_line_MHz": 0.148}, "H7": {"Vzz_1e21_V_per_m2": 2.76, "asymmetry": 0.05, "isotope": "2H", "quadrupole_coupling_size_MHz": 0.191, "highest_NQR_line_MHz": 0.145}, "Pt": {"Vzz_1e21_V_per_m2": null}, "C1": {"Vzz_1e21_V_per_m2": 2.95, "asymmetry": 0.89}, "C2": {"Vzz_1e21_V_per_m2": 3.21, "asymmetry": 0.14}, "C3": {"Vzz_1e21_V_per_m2": 3.23, "asymmetry": 0.3}, "C4": {"Vzz_1e21_V_per_m2": 2.9, "asymmetry": 0.27}, "C5": {"Vzz_1e21_V_per_m2": 3.54, "asymmetry": 0.07}, "C6": {"Vzz_1e21_V_per_m2": -2.66, "asymmetry": 0.52}, "C7": {"Vzz_1e21_V_per_m2": 2.7, "asymmetry": 0.37}, "C8": {"Vzz_1e21_V_per_m2": 2.73, "asymmetry": 0.25}, "C9": {"Vzz_1e21_V_per_m2": 4.01, "asymmetry": 0.14}, "Cl": {"Vzz_1e21_V_per_m2": 20.8, "asymmetry": 0.12, "Vzz_axis": "towards a neighbouring Pt", "isotope": "35Cl", "quadrupole_coupling_size_MHz": 41.1, "highest_NQR_line_MHz": 20.6}}}, "structure": {"cell": {"a": 16.148, "b": 6.792, "c": 15.78, "beta": 117.25}, "sites": [["N", "8f", 0.109, 0.1837, 0.034], ["H", "8f", 0.0213, 0.389, 0.9414], ["H", "8f", 0.0512, 0.5056, 0.713], ["H", "8f", 0.0828, 0.1698, 0.7862], ["H", "8f", 0.1423, 0.3571, 0.4782], ["H", "8f", 0.16, 0.1552, 0.6244], ["H", "8f", 0.1786, 0.2565, 0.2578], ["H", "8f", 0.1923, 0.0649, 0.4003], ["Pt", "4a", 0, 0, 0], ["C", "8f", 0.0927, 0.3603, 0.9935], ["C", "8f", 0.1208, 0.462, 0.7647], ["C", "8f", 0.1377, 0.2783, 0.8053], ["C", "8f", 0.1618, 0.503, 0.0152], ["C", "8f", 0.1939, 0.401, 0.2906], ["C", "8f", 0.1978, 0.1351, 0.1003], ["C", "8f", 0.2169, 0.0517, 0.6437], ["C", "8f", 0.2285, 0.2257, 0.8742], ["C", "8f", 0.2486, 0.0399, 0.9187], ["Cl", "8f", 0.0099, 0.1081, 0.3663]], "relaxed_in": "r²SCAN+rVV10", "starting_structure": "a measured one from the Crystallography Open Database"}, "ground_state": {"method": "r²SCAN+rVV10", "program": "dft", "energy_above_hull_meV_per_atom": 206, "magnetic_order": "none"}, "notes_on_the_results": {"notes": ["In 10²¹ V/m², Vzz comes out as −9.29 (asymmetry 0.07) at Pt. That isn't given as a value, since it's what is left of large parts that cancel, on which our codes have disagreed.", "Among the atoms of Cl, Vzz lies along 2 different directions.", "By Löwdin's projections, Cl's p orbital along the axis of Vzz holds 1.61 electrons, and the two across it 1.96 each on average. These counts move charge from anions to cations, so they compare only between sites with like neighbours, and to about 0.03 electron. In our tests such counts followed large changes of a gradient, but not always those of about 10%.", "Where the asymmetry is near 1, Vzz's sign and axis say little."]}, "run_times": {"this_property": ["r²SCAN+rVV10 single point with electric field gradients (74 atoms, 64 k-points): 29 s on 16 vCPUs (Intel Xeon).", "r²SCAN+rVV10 single point (74 atoms, 64 k-points): 24 s on 16 vCPUs (AMD EPYC).", "Together these used 14 vCPU-minutes."]}}